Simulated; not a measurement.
{"formula": "MnPtSbO6", "space_group": "C2/c", "property": "lattice thermal conductivity", "of": {"temperature_K": 600}, "method": {"name": "the phonons' Boltzmann equation with three-phonon, four-phonon and isotope scattering but none by electrons or spins, and wave-like tunnelling between branches, on forces from r²SCAN+U", "program": "The DFT code, phono3py 4.13 and FourPhonon 1.3, with our own scripts for the force constants", "known_error": "In our test of r²SCAN near 300 K on 44 crystals that are bonded in three dimensions, it lay typically 13% above single crystals' measured values and 50% above polycrystals', and one in ten was off by a factor of 2. None of those was a metal or a magnet, or held hydrogen."}, "notes": ["The crystal is taken as perfectly ordered, and any mixing of its elements on one kind of site, as in a solid solution, would usually lower the conductivity, and greatly if their masses differ widely.", "The conductivity is a mean over directions, for the perfect lattice as it is at 0 K, whether or not that survives to this temperature.", "The force constants were fitted to the forces in 40 randomly displaced supercells, without the long-range forces of Born charges, which need a gap.", "The forces are those of the ferromagnetic state that was calculated, at 0 K. Heat that the spins carry is left out, and so is their scattering of phonons. That scattering would lower the lattice's part, above all where the spins are disordered.", "The strongest bonds set the cubic forces' share, which says little of a loosely held atom.", "The carriers' medians are weighted by the heat that each mode carries, and that of the free path needn't be the product of the other two. These medians follow whichever modes still carry the heat, so more scattering can raise them.", "The carriers' speed along a direction is only its part that way, and the figures that name no direction are of the mean.", "Branches are counted from the lowest at each wavevector.", "The phonons' mesh has 350 wavevectors, and a listed mode's share of the heat is that of all its equivalent wavevectors together. The modes nearest Γ also stand for the longer waves that the mesh misses, so their shares, and those of the lowest frequencies, depend on the mesh.", "Tunnelling between branches is in the conductivity, and is left out of the shares of the heat and of the medians.", "The heat capacity and the diffusivity too are the vibrations' alone.", "The supercells' electrons are smeared by 0.2 eV, which weakens any anomaly that comes from the Fermi surface.", "Wavevectors q are in the reciprocal axes of the conventional cell.", "The values leave out spin–orbit coupling.", "The remaining notes are on the crystal's structure and ground state.", "In our tests on oxides, the gap in r²SCAN with a U missed measured ones by 0.5 eV on average, and was about as often too wide as too narrow.", "r²SCAN+U can choose the wrong magnetic order, or give one to a crystal that really has none.", "With a U, an order of the d orbitals can distort a crystal far more than it really does."], "caution": "Some of these results are doubtful; see the notes after them.", "values": {"conductivity_W_per_m_K": 5.9, "conductivity_by_axis_W_per_m_K": {"a": 6.9, "b": 7.0, "c": 3.6}, "principal_conductivities_W_per_m_K": [3.5, 7.0, 7.2], "isotopically_pure_conductivity_W_per_m_K": 5.9, "conductivity_in_100_nm_grains_W_per_m_K": 4.6, "conductivity_by_axis_within_one_100_nm_grain_W_per_m_K": {"a": 5.4, "b": 5.5, "c": 2.9}, "frequency_below_which_heat_is_carried_in_100_nm_grains_cm-1": {"50%": 95, "90%": 246}, "percent_of_heat_by_the_lowest_three_branches_in_100_nm_grains": 51, "lattice_thermal_diffusivity_mm2_per_s": 1.7, "isochoric_heat_capacity_MJ_per_m3_K": 3.43, "heat_carriers": {"median_free_path_nm": 18, "median_speed_km_per_s": 2.8, "median_lifetime_ps": 6.2, "percent_of_heat_capacity_that_carries_half_the_heat": 1.4}, "heat_carriers_along_the_best_direction": {"median_speed_km_per_s": 2.3, "median_lifetime_ps": 6.2, "percent_of_heat_capacity_that_carries_half_the_heat": 0.91}, "heat_carriers_along_the_worst_direction": {"median_speed_km_per_s": 1.7, "median_lifetime_ps": 6.2, "percent_of_heat_capacity_that_carries_half_the_heat": 0.7}, "frequency_below_which_heat_is_carried_cm-1": {"50%": 81, "90%": 219}, "percent_of_heat_by_frequency_cm-1": {"0 to 50": 25, "50 to 100": 38, "100 to 150": 20, "150 to 200": 5, "200 to 250": 5, "250 to 300": 2, "300 to 350": 2, "over 350": 3}, "percent_of_heat_by_branch": {"1": 16, "2": 27, "3": 17, "4": 6, "5": 8, "6": 5, "7 to 54": 23}, "modes_that_carry_the_most_heat": [{"branch": 3, "at": "q = (0, 1/5, 0)", "equivalent_wavevectors": 2, "frequency_cm-1": 49, "speed_km_per_s": 6.3, "lifetime_ps": 19, "percent_of_heat": 2.8}, {"branch": 2, "at": "q = (0, 1/5, 0)", "equivalent_wavevectors": 2, "frequency_cm-1": 27, "speed_km_per_s": 3.5, "lifetime_ps": 55, "percent_of_heat": 2.5}, {"branch": 2, "at": "q = (1/7, 1/5, 0)", "equivalent_wavevectors": 4, "frequency_cm-1": 46, "speed_km_per_s": 3.8, "lifetime_ps": 23, "percent_of_heat": 2.4}, {"branch": 2, "at": "q = (1/7, 0, 0)", "equivalent_wavevectors": 2, "frequency_cm-1": 30, "speed_km_per_s": 3.5, "lifetime_ps": 40, "percent_of_heat": 2.3}, {"branch": 3, "at": "q = (1/7, 0, 0)", "equivalent_wavevectors": 2, "frequency_cm-1": 58, "speed_km_per_s": 6.2, "lifetime_ps": 12, "percent_of_heat": 2.3}, {"branch": 3, "at": "q = (0, 0, 1/5)", "equivalent_wavevectors": 2, "frequency_cm-1": 37, "speed_km_per_s": 4.9, "lifetime_ps": 23, "percent_of_heat": 2.0}, {"branch": 3, "at": "q = (1/7, 1/5, 0)", "equivalent_wavevectors": 4, "frequency_cm-1": 72, "speed_km_per_s": 5.7, "lifetime_ps": 7.7, "percent_of_heat": 1.8}, {"branch": 2, "at": "q = (0, 1/5, 1/5)", "equivalent_wavevectors": 4, "frequency_cm-1": 35, "speed_km_per_s": 4.1, "lifetime_ps": 16, "percent_of_heat": 1.7}], "heat_capacity_weighted_anharmonic_linewidth_percent_of_frequency": 2.0, "cubic_forces_at_classical_thermal_displacements_percent_of_harmonic": 19, "four_phonon_percent_of_heat_carrying_phonons_scattering": 7, "tunnelling_percent_of_conductivity": 9}, "structure": {"cell": {"a": 5.242, "b": 8.72, "c": 8.745, "beta": 93.46}, "sites": [["Mn", "4a", 0, 0, 0], ["Pt", "4e", 0, 0.3287, 0.25], ["Sb", "4e", 0, 0.6634, 0.25], ["O", "8f", 0.1462, 0.4972, 0.1301], ["O", "8f", 0.1621, 0.1733, 0.6288], ["O", "8f", 0.1649, 0.1652, 0.1247]], "relaxed_in": "r²SCAN+U (U = 1.7 eV on Mn)", "starting_structure": "a calculated one from the Alexandria database"}, "ground_state": {"method": "r²SCAN+U", "program": "dft", "energy_above_hull_meV_per_atom": 86, "magnetic_order": "ferromagnetic"}, "notes_on_the_results": {"notes": ["The direction of the lowest principal value lies 11° from c.", "In r²SCAN+U the crystal has no gap, or one of under 0.1 eV. Heat that electrons carry, which is most of a good metal's, is left out, and so is their scattering of phonons. In our test, InAs, InSb and black phosphorus, whose calculated gaps are under 0.1 eV, came within 13% of their measured conductivities. Cu, TiC and θ-TaN came within 15% of the lattice's part in published calculations that have that scattering, but W was 4 times as high. Al was about 2 to 3.5 times as high as published even without it. TiN, HfN, TaC and NbC, which were checked for their high values, were 4 to 9 times as high as published lattice parts.", "The conductivity would be 7% higher without four-phonon scattering, and 1% lower in the relaxation-time approximation.", "Our own correction for the longest sound waves, which phono3py's mesh samples poorly, gives 11% of the conductivity.", "The grains' walls are taken to scatter every phonon. The conductivity in grains includes 0.54 W/(m K) of tunnelling, which was calculated again with the walls' scattering added to the modes' widths. The values by axis within one grain include tunnelling.", "Tunnelling isn't calculated again for the mean values without four-phonon scattering and with one isotope of each element, but is held at 0.54 W/(m K).", "By the fitted force constants, the lowest optical mode at Γ is 82 cm⁻¹, moving the atoms mostly along a, with 50% of its kinetic energy on Pt, 30% on Sb and 19% on O; and the lowest mode of the waves that double the cell, at q = (0, 0, 1/2), is 49 cm⁻¹, with 44% of its kinetic energy on Pt, 28% on Sb and 20% on O. A mode can be low because its atoms are heavy, so these shares needn't show which atom is held most loosely.", "A separate calculation of its harmonic spectrum, by frozen waves, found no imaginary mode at its own wavevectors.", "The remaining notes are on the crystal's structure and ground state.", "The crystal's relaxation began in space group P-31c with 18 atoms in the primitive cell, and didn't keep that symmetry.", "Another structure of this formula, one built by analogy with a form of PtCrSbO₆, in space group Pc, lies 69 meV per atom below the crystal."]}, "run_times": {"this_property": ["Drawing of randomly displaced supercells: 3 s on 4 vCPUs (AMD EPYC).", "r²SCAN+U single point, 44 runs (spin-polarised): from 94 s (108 atoms, 18 k-points) to 21 min (180 atoms, 32 k-points) on 16 vCPUs, summing to 4.5 h.", "phono3py and FourPhonon, phonon Boltzmann transport with three-phonon scattering and randomly sampled four-phonon processes, after a fit of force constants to given forces (18 atoms, 350 three-phonon q-points): 4.0 min on 16 vCPUs (Intel Xeon).", "Together these used 73 vCPU-hours."]}}